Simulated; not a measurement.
{"formula": "Sc4Bi2PSe", "space_group": "P2/m", "property": "plasma frequency and Fermi velocity", "method": {"name": "r²SCAN", "program": "The DFT code and BoltzTraP2 26.3.1", "known_error": "In our tests on 28 metals, its plasma frequencies missed the measured ones by 13% in the median and were mostly too high, most of all in the magnets Fe and FeSn, at 1.7 and 2.6 times the measured."}, "notes": ["BoltzTraP2 interpolated the bands from 832 irreducible k-points. The sums over the Fermi surface are at 300 K, without spin–orbit coupling. The plasma frequency is Drude's, unscreened. All electrons are taken to have one mean free path λ, which isn't calculated. Correlations that make electrons heavier are left out."], "values": {"plasma_frequency_eV": 3.32, "rms_fermi_velocity_1e5_m_per_s": 5.03, "resistivity_times_mean_free_path_1e-16_ohm_m2": 23.3, "lowest_plasma_frequency_eV": 2.75, "highest_plasma_frequency_eV": 3.61, "resistivity_times_mean_free_path_along_best_axis_1e-16_ohm_m2": 20.5, "resistivity_times_mean_free_path_along_worst_axis_1e-16_ohm_m2": 31.6}, "structure": {"cell": {"a": 6.914, "b": 3.985, "c": 7.079, "beta": 108.92}, "sites": [["Sc", "2m", 0.2299, 0, 0.7178], ["Sc", "2n", 0.2474, 0.5, 0.2766], ["Bi", "1a", 0, 0, 0], ["Bi", "1e", 0.5, 0.5, 0], ["P", "1f", 0, 0.5, 0.5], ["Se", "1g", 0.5, 0, 0.5]], "relaxed_in": "r²SCAN", "starting_structure": "a calculated one from the Alexandria database"}, "ground_state": {"method": "r²SCAN", "program": "dft", "energy_above_hull_meV_per_atom": 80, "magnetic_order": "none"}, "notes_on_the_results": {"notes": ["The plasma frequency is 3.61 eV along b, 3.52 at 6° from a and 2.75 at 6° from the normal to the ab plane, with a root mean square of 3.32. On their own k-mesh, these sums have 0.38 states per eV and atom at the Fermi level.", "The resistivity times λ is 20.5 × 10⁻¹⁶ Ω m² at 7° from a, 20.6 along b and 31.6 at 7° from the normal to the ab plane, with a harmonic mean of 23.3."]}, "run_times": {"this_property": ["r²SCAN single point with band energies, 5 runs (8 atoms, 240 k-points): from 10 s (bands at 113 k-points) to 18 s (bands at 832 k-points) on 16 vCPUs (AMD EPYC), summing to 73 s.", "BoltzTraP2, band interpolation and Boltzmann transport, 3 runs (8 atoms, 4 bands): from 3 s (113 irreducible k-points) to 5 s (832 irreducible k-points) on 4 vCPUs (AMD EPYC), summing to 11 s.", "Together these used 20 vCPU-minutes."]}}